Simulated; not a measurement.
{"formula": "Ta3W", "space_group": "P4/mmm", "property": "electron–phonon coupling and superconductivity", "method": {"name": "Harmonic phonons and their coupling to the electrons by linear response in r²SCAN, without spin–orbit coupling, and then the isotropic Eliashberg equations, with an assumed μ* of 0.13, the conventional value (arXiv:cond-mat/9604124), which we take at the phonons' root mean square energy", "program": "dft", "known_error": "In our tests on 39 superconductors it gave 0.3 to 5.5 times the measured transition temperature, and typically 1.3 times, on 20 its λ was typically 1.5 times the value inferred from experiment, and a few metals that hardly superconduct, or don't, got transitions of up to 12 K."}, "notes": ["The mesh of phonons stands for a supercell 11 Å wide. The electrons' smearing of 0.4 eV, with which the phonons were calculated, can hide a weak charge-density wave. For the sums over the Fermi surface, the phonons and their coupling were interpolated onto a much denser mesh.", "Spin–orbit coupling is left out, which may matter with Ta and W.", "Our own script gets the gap at 0 K, which is Δ and not 2Δ, from the isotropic transition by Mitrović's fit, the coherence length from that gap, and the penetration depth from λ and the plasma energy, as means over directions for a crystal without defects."], "caution": "The crystal's structure or ground state is in some doubt; see the notes after the results.", "values": {"electron_phonon_coupling_lambda": 0.7, "lambda_by_the_element_that_moves": {"Ta": 0.53, "W": 0.17}, "three_lowest_branches_share_of_lambda_percent": 39, "most_strongly_coupled_share_of_the_zone_that_gives_half_of_lambda_percent": 44, "superconducting_temperature_K": 3.9, "superconducting_temperature_at_other_mu_star_K": {"0.10": 5.3, "0.16": 2.7}, "superconducting_temperature_anisotropic_K": 4.1, "superconducting_temperature_by_mcmillans_formula_K": 4.2, "superconducting_temperature_by_allen_and_dynes_formula_K": 4.3, "superconducting_gap_meV": 0.61, "gap_spread_percent": 39, "london_penetration_depth_nm": 31, "coherence_length_nm": 140, "sommerfeld_coefficient_with_phonon_enhancement_mJ_per_K2_per_mol_of_formula_units": 16, "states_of_both_spins_at_fermi_level_per_eV_per_atom": 0.99, "plasma_energy_eV": 8.2, "root_mean_square_fermi_speed_1e6_m_per_s": 0.67, "coupling_weighted_logarithmic_mean_phonon_energy_meV": 14, "coupling_weighted_root_mean_square_phonon_energy_meV": 16, "lambda_times_mean_square_phonon_energy_meV2": 170, "phonon_energy_below_which_half_of_lambda_lies_meV": 15, "highest_phonon_energy_meV": 23}, "structure": {"cell": {"a": 4.615, "c": 3.265}, "sites": [["Ta", "1a", 0, 0, 0], ["Ta", "2e", 0, 0.5, 0.5], ["W", "1c", 0.5, 0.5, 0]], "relaxed_in": "r²SCAN", "starting_structure": "a calculated one from the Alexandria database"}, "ground_state": {"method": "r²SCAN", "program": "dft", "energy_above_hull_meV_per_atom": 28, "magnetic_order": "none"}, "notes_on_the_results": {"notes": ["The anisotropic transition temperature is from equations that let the gap vary over the Fermi surface, and follow the density of states away from the Fermi level. At a quarter of that temperature, the middle 90% of the states at the Fermi level have gaps of 0.48 to 0.72 meV, a spread of 39% of their mean.", "With an eighth of the points on the mesh for the Fermi surface, λ comes out within 1%, and the transition within 0.1 K. The full mesh's density of states is within 3% of the converged one. The phonons' own mesh wasn't refined.", "The remaining notes are on the crystal's structure and ground state.", "The crystal lies 28 meV per atom above another structure of this formula, one from Alexandria in space group Immm."]}, "run_times": {"this_property": ["r²SCAN single point (4 atoms, 175 k-points): 3 s on 4 vCPUs (AMD EPYC).", "r²SCAN relaxation (4 atoms, 512 k-points, 4 steps): 7 s on 4 vCPUs (AMD EPYC).", "r²SCAN relaxation (4 atoms, 2,800 k-points, 4 steps): 11 s on 16 vCPUs (Intel Xeon).", "r²SCAN DFPT electron–phonon coupling with its ground state, Boltzmann resistivity and Eliashberg equations (4 atoms, 432 k-points, 16-point q-mesh, 8,192-point fine k- and q-mesh): 8.0 min on 16 vCPUs (Intel Xeon).", "Together these used 2.2 vCPU-hours."]}}